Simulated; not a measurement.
{"formula": "C16H14N2NiO5", "space_group": "P-1", "property": "band gap", "method": {"name": "HSE06, without phonons or spin–orbit coupling", "program": "dft", "known_error": "In our tests on 44 magnetic insulators of 3d metals, HSE06 missed the measured gap, mostly an edge of absorption, by 0.7 eV on average, and was usually too wide."}, "notes": ["Excitations within a partly filled d shell can absorb light far below this gap.", "Coordinates of k are in the reciprocal axes of the conventional cell.", "The remaining notes are on the crystal's structure and ground state.", "r²SCAN+rVV10 can choose the wrong magnetic order, or give one to a crystal that really has none."], "caution": "The crystal's structure or ground state is in some doubt; see the notes after the results.", "structure": {"cell": {"a": 7.387, "b": 10.018, "c": 10.213, "alpha": 96.27, "beta": 106.23, "gamma": 101.58}, "sites": [["N", "2i", 0.0148, 0.305, 0.1304], ["N", "2i", 0.3896, 0.3887, 0.2774], ["H", "2i", 0.0287, 0.2441, 0.7976], ["H", "2i", 0.0885, 0.097, 0.5872], ["H", "2i", 0.1787, 0.0989, 0.955], ["H", "2i", 0.1746, 0.4088, 0.5325], ["H", "2i", 0.2039, 0.8725, 0.5433], ["H", "2i", 0.224, 0.8496, 0.9834], ["H", "2i", 0.2605, 0.1296, 0.754], ["H", "2i", 0.3154, 0.8328, 0.3409], ["H", "2i", 0.3172, 0.4387, 0.9351], ["H", "2i", 0.3602, 0.0267, 0.5401], ["H", "2i", 0.3462, 0.6552, 0.6441], ["H", "2i", 0.3903, 0.1127, 0.0591], ["H", "2i", 0.3632, 0.2312, 0.5474], ["H", "2i", 0.4473, 0.6944, 0.0279], ["Ni", "2i", 0.2159, 0.1944, 0.206], ["C", "2i", 0.0246, 0.9536, 0.7143], ["C", "2i", 0.0287, 0.4609, 0.8363], ["C", "2i", 0.0591, 0.6813, 0.2224], ["C", "2i", 0.0857, 0.4417, 0.1836], ["C", "2i", 0.17, 0.0481, 0.6671], ["C", "2i", 0.1709, 0.7396, 0.9433], ["C", "2i", 0.2255, 0.5113, 0.916], ["C", "2i", 0.2505, 0.724, 0.2984], ["C", "2i", 0.287, 0.4867, 0.2618], ["C", "2i", 0.2963, 0.6504, 0.9686], ["C", "2i", 0.2948, 0.9706, 0.6082], ["C", "2i", 0.3275, 0.4357, 0.5915], ["C", "2i", 0.3698, 0.6276, 0.3203], ["C", "2i", 0.4224, 0.5731, 0.6533], ["C", "2i", 0.4319, 0.3358, 0.602], ["C", "2i", 0.4524, 0.9349, 0.7203], ["O", "2i", 0.0067, 0.0089, 0.1721], ["O", "2i", 0.0705, 0.1619, 0.3594], ["O", "2i", 0.2874, 0.1643, 0.0279], ["O", "2i", 0.4214, 0.1122, 0.3209], ["O", "2i", 0.4464, 0.9508, 0.8421]], "relaxed_in": "r²SCAN+rVV10", "starting_structure": "a measured one from the Crystallography Open Database"}, "values": {"band_gap_eV": 3.45, "gap_type": "direct", "valence_top_at": "zone-boundary point k = (0, 0.5, −0.5)", "conduction_bottom_at": "zone-boundary point k = (0, 0.5, −0.5)", "least_direct_gap_eV": 3.45}, "ground_state": {"method": "r²SCAN+rVV10", "program": "dft", "energy_above_hull_meV_per_atom": 148, "band_gap_eV": 1.96, "magnetic_order": "antiferromagnetic", "kind_of_order_is_decided_in_this_method": false}, "notes_on_the_results": {"notes": ["The valence bands are as high at the zone-boundary point k = (−0.5, 0.5, 0.5), to within 0.01 eV.", "The remaining notes are on the crystal's structure and ground state.", "Its volume ends 6% smaller than in the measured structure from which it began. The calculation leaves out thermal and zero-point expansion.", "The magnetic order is undecided, since the lowest states are too close to rank with confidence."]}, "run_times": {"this_property": ["HSE06 single point with band energies (76 atoms, 12 k-points, bands at 6 k-points, spin-polarised): 1.8 min on 32 vCPUs (AMD EPYC)."]}}